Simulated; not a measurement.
{"material": "amorphous C₅₃Si₂₅H₂₂ at 2.412 g/cm³", "family": "covalent amorphous films", "design": {"base": "C", "second": "H", "second_percent": 22, "third": "Si", "third_percent": 25, "fourth": null, "fourth_percent": 0, "packing": 95}, "nominal_atomic_percent": {"C": 53.0, "H": 22.0, "Si": 25.0}, "method": "One cell of this glass, which learned potentials quenched from the melt and DFT then relaxed. One cell's values scatter about the glass's. Springs hindered gas molecules from forming while it was hot, and where there is Si they also hinder any O from bonding to C or H. The density is an input. So fast a quench leaves far more dangling bonds than a real film has, and the composition may really crystallise or unmix. VASP then calculated the cells in r²SCAN+rVV10 at one k-point, without spin. A cell counts as relaxed if no force is over 0.15 eV/Å. A learned potential proposes how the ions follow a strain or a field, and directions in which it slides are pinned. That can leave one cell's modulus a fifth too high. The moduli are Voigt's averages, an upper bound. Neighbours are counted within 0.4 Å of the sum of their covalent radii but not across four-membered rings, and their means are over the atoms other than hydrogen. The mean bond length averages each kind of bond's median, and leaves out bonds to hydrogen. The formation energy is from the elements' crystals and molecules, whose runs had their own cutoff and k-meshes, with no correction. The electrons' responses are plain r²SCAN's. The spectrum is of independent electrons on a finer mesh, with the empty bands raised by HSE06's shift. The index is at 633 nm, from ε∞ in a finite field, with that spectrum's dispersion. A defect's absorption can pull a cell's index below √ε∞.", "check_against_measurements": {"summary": "Against measurements on deposited films, at their measured densities, this method's mean error, and its root-mean-square error in a change, were: Young's modulus 15% high and 31% (9 cases, and 4 with no value); index 31% high and 76% (10 cases, and 7 with no value); dielectric constant κ 4% low and 23% (13 cases, and 1 with no value). Over amorphous materials of all sorts, they were 1% high and 2% for 50 bond lengths, and 1% high and 13% for 53 coordination numbers. The index did no better than predicting no change. No formation energy or thermal conductivity was compared.", "properties": {"Young's modulus": {"bar": "missed, with an error in a change of 31%, against a bar of 22% and 143% for predicting no change", "least_change_taken_as_resolved": "37%"}, "dielectric constant κ": {"bar": "missed, with an error in a change of 23%, against a bar of 15% and 40% for predicting no change", "least_change_taken_as_resolved": "27%"}, "mean bond length": {"bar": "missed, with an error in a change of 2.7% among films, against a bar of 2% and 22% for predicting no change", "least_change_taken_as_resolved": "4%"}, "mean coordination number": {"bar": "missed, with an error in a change of 13% (15% among films), against a bar of 10% and 69% for predicting no change", "least_change_taken_as_resolved": "17%"}}, "failed": {"refractive index": "an error in a change of 76%, against a bar of 3.5% and 18% for predicting no change"}}, "atoms_in_the_cell": {"C": 62, "H": 26, "Si": 29}, "density_g_per_cm3": 2.412, "youngs_modulus_gpa": 189.799, "mean_coordination": 3.67, "mean_bond_length_angstrom": 1.778, "formation_energy_ev_per_atom": 0.244, "pressure_gpa": 3.419, "bulk_modulus_gpa": 122.151, "shear_modulus_gpa": 76.468, "hse06_gap_between_levels_at_gamma_ev": 0.515, "failures": ["It gave no response to a field. Its gap in r²SCAN is under 0.25 eV, which is too narrow for a finite field."], "structure_from_the_learned_potential": {"cubic_cell_side_angstrom": 10.296, "positions_angstrom": {"C": [[4.105, 9.844, 4.85], [3.113, 1.63, 8.415], [1.484, 5.316, 10.207], [2.771, 6.789, 2.065], [6.123, 3.642, 8.956], [2.498, 3.515, 2.49], [8.224, 6.953, 0.27], [9.94, 0.938, 8.811], [7.109, 7.491, 3.451], [1.733, 4.677, 7.783], [3.149, 8.13, 7.202], [6.234, 3.475, 0.084], [1.515, 8.591, 4.205], [6.123, 9.115, 6.815], [1.115, 9.634, 7.774], [3.961, 4.419, 0.38], [6.691, 0.161, 8.802], [0.263, 0.736, 2.355], [6.96, 7.459, 10.058], [3.399, 2.443, 5.318], [1.28, 0.199, 6.634], [1.028, 5.685, 4.283], [1.754, 8.303, 7.788], [7.502, 9.993, 1.647], [8.817, 9.813, 4.472], [2.395, 3.433, 5.256], [3.888, 0.821, 7.382], [2.855, 5.442, 7.035], [7.683, 5.089, 7.606], [0.442, 1.286, 6.507], [2.076, 4.503, 9.204], [6.991, 6.389, 7.644], [7.379, 2.783, 0.637], [7.276, 9.596, 7.69], [4.794, 8.677, 2.0], [3.537, 6.69, 7.617], [3.941, 6.706, 4.644], [8.413, 3.124, 8.701], [0.106, 9.276, 10.174], [5.015, 1.487, 2.485], [3.269, 3.863, 9.575], [0.31, 1.954, 5.204], [0.277, 9.973, 8.841], [10.199, 3.691, 1.929], [6.326, 1.619, 5.684], [6.255, 4.418, 4.66], [8.366, 2.388, 9.897], [7.636, 5.129, 2.511], [8.034, 2.226, 3.385], [5.245, 4.15, 0.818], [9.289, 2.932, 7.655], [3.846, 2.859, 8.77], [7.377, 4.07, 8.426], [5.084, 3.131, 8.199], [1.063, 3.022, 4.839], [0.567, 6.264, 9.911], [5.428, 9.873, 9.485], [9.992, 1.729, 7.63], [6.395, 7.018, 8.909], [5.251, 4.18, 3.815], [9.225, 1.325, 9.973], [9.978, 7.507, 2.373]], "H": [[1.626, 3.714, 7.284], [0.774, 5.17, 7.669], [0.18, 6.263, 8.888], [7.461, 0.328, 9.535], [7.704, 7.115, 7.234], [1.091, 9.375, 0.358], [2.947, 1.068, 9.346], [3.49, 6.631, 8.712], [1.752, 7.918, 8.805], [6.192, 6.356, 6.895], [4.864, 0.43, 9.878], [4.578, 6.535, 7.376], [2.976, 8.668, 10.175], [7.851, 8.779, 8.116], [4.796, 6.562, 5.314], [4.517, 1.458, 1.505], [6.479, 1.148, 8.395], [3.685, 4.721, 7.061], [5.392, 7.369, 8.754], [8.394, 5.94, 10.183], [1.574, 1.984, 0.287], [2.657, 0.651, 3.181], [7.981, 10.196, 7.115], [6.203, 8.104, 6.434], [1.079, 7.614, 7.249], [2.091, 1.889, 8.12]], "Si": [[2.96, 0.657, 5.8], [4.534, 6.971, 2.856], [5.803, 5.118, 2.271], [1.297, 7.061, 3.116], [4.928, 2.177, 6.592], [2.605, 5.111, 1.368], [8.883, 4.289, 6.425], [3.038, 8.497, 1.35], [7.42, 9.262, 3.468], [7.523, 5.87, 4.238], [4.531, 9.43, 7.817], [8.462, 3.582, 2.141], [9.97, 7.594, 0.491], [9.355, 0.084, 1.035], [2.619, 5.37, 5.2], [9.913, 8.416, 4.343], [8.261, 6.807, 2.138], [9.753, 6.112, 5.215], [5.961, 10.206, 5.362], [1.083, 2.368, 1.623], [7.346, 2.883, 5.001], [1.673, 9.889, 2.816], [0.903, 4.097, 3.351], [4.871, 10.057, 3.211], [4.007, 2.844, 3.454], [6.893, 1.482, 2.084], [3.127, 8.306, 5.241], [9.484, 1.11, 3.901], [6.143, 8.941, 0.65]]}}, "structure_relaxed_by_dft": {"cubic_cell_side_angstrom": 10.296, "positions_angstrom": {"C": [[4.119, 9.831, 4.851], [3.092, 1.639, 8.412], [1.473, 5.326, 10.207], [2.788, 6.792, 2.035], [6.133, 3.671, 8.989], [2.505, 3.516, 2.469], [8.209, 6.93, 0.271], [9.957, 0.953, 8.827], [7.084, 7.473, 3.437], [1.731, 4.718, 7.767], [3.158, 8.138, 7.21], [6.248, 3.472, 0.101], [1.538, 8.576, 4.184], [6.137, 9.115, 6.811], [1.112, 9.633, 7.774], [3.966, 4.427, 0.354], [6.751, 0.14, 8.8], [0.276, 0.754, 2.375], [6.952, 7.453, 10.042], [3.415, 2.404, 5.238], [1.274, 0.202, 6.618], [1.031, 5.677, 4.291], [1.747, 8.294, 7.778], [7.493, 9.996, 1.648], [8.835, 9.789, 4.46], [2.419, 3.423, 5.24], [3.886, 0.834, 7.391], [2.88, 5.453, 7.034], [7.623, 5.059, 7.532], [0.423, 1.285, 6.517], [2.068, 4.548, 9.19], [6.956, 6.375, 7.609], [7.405, 2.794, 0.654], [7.316, 9.576, 7.672], [4.783, 8.683, 1.981], [3.559, 6.701, 7.62], [3.948, 6.705, 4.641], [8.412, 3.139, 8.704], [0.105, 9.274, 10.183], [5.006, 1.486, 2.477], [3.263, 3.889, 9.558], [0.288, 1.969, 5.222], [0.292, 9.984, 8.847], [10.196, 3.716, 1.975], [6.373, 1.583, 5.735], [6.17, 4.421, 4.804], [8.384, 2.413, 9.905], [7.621, 5.096, 2.558], [8.009, 2.204, 3.395], [5.244, 4.146, 0.824], [9.279, 2.941, 7.64], [3.825, 2.871, 8.762], [7.369, 4.075, 8.426], [5.074, 3.134, 8.245], [1.095, 3.006, 4.911], [0.535, 6.266, 9.936], [5.455, 9.888, 9.472], [9.977, 1.733, 7.638], [6.387, 7.014, 8.889], [5.256, 4.196, 3.829], [9.253, 1.352, 9.991], [9.951, 7.495, 2.415]], "H": [[1.604, 3.745, 7.282], [0.779, 5.233, 7.645], [0.146, 6.284, 8.909], [7.516, 0.27, 9.552], [7.696, 7.097, 7.22], [1.077, 9.371, 0.398], [2.959, 1.083, 9.358], [3.51, 6.639, 8.718], [1.74, 7.904, 8.796], [6.154, 6.379, 6.861], [4.891, 0.451, 9.868], [4.6, 6.553, 7.368], [2.989, 8.717, 10.142], [7.9, 8.745, 8.073], [4.796, 6.552, 5.32], [4.496, 1.462, 1.497], [6.568, 1.14, 8.403], [3.703, 4.721, 7.059], [5.402, 7.418, 8.715], [8.391, 5.917, 10.174], [1.533, 2.023, 0.259], [2.668, 0.644, 3.214], [8.015, 10.18, 7.084], [6.175, 8.093, 6.45], [1.081, 7.613, 7.207], [2.059, 1.866, 8.126]], "Si": [[2.964, 0.65, 5.804], [4.55, 6.985, 2.86], [5.801, 5.118, 2.28], [1.312, 7.044, 3.102], [4.978, 2.162, 6.623], [2.601, 5.1, 1.36], [8.856, 4.267, 6.37], [3.027, 8.506, 1.317], [7.399, 9.271, 3.486], [7.46, 5.859, 4.279], [4.547, 9.438, 7.824], [8.452, 3.552, 2.185], [9.941, 7.604, 0.509], [9.356, 0.094, 1.051], [2.642, 5.383, 5.195], [9.947, 8.415, 4.323], [8.246, 6.748, 2.139], [9.762, 6.114, 5.246], [5.964, 10.182, 5.338], [1.074, 2.379, 1.622], [7.309, 2.887, 5.004], [1.685, 9.892, 2.808], [0.947, 4.096, 3.361], [4.804, 10.06, 3.19], [4.021, 2.85, 3.437], [6.889, 1.47, 2.08], [3.139, 8.305, 5.244], [9.465, 1.106, 3.905], [6.143, 8.942, 0.644]]}}, "run_times": ["melt and quenches on learned NEPs in LAMMPS, and an anneal on PET-MAD-S 1.6, 6 runs (117 to 119 atoms): 5,801 to 10,170 s each on 4 vCPUs (AMD EPYC).", "r²SCAN+rVV10 relaxation in VASP, 6 runs (117 to 119 atoms): 528 to 977 s each on 16 vCPUs (AMD EPYC).", "r²SCAN response to a field in VASP (119 atoms): 1,645 s on 16 vCPUs (AMD EPYC).", "r²SCAN+rVV10 force constants in VASP (119 atoms): 988 s on 16 vCPUs (AMD EPYC).", "r²SCAN+rVV10 elastic constants in VASP, 6 runs (117 to 119 atoms): 716 to 954 s each on 16 vCPUs (AMD EPYC, Intel Xeon).", "HSE06 levels in VASP, 4 runs (117 to 119 atoms): 97 to 645 s each on 16 vCPUs (AMD EPYC, Intel Xeon).", "r²SCAN optical spectrum in VASP, 4 runs (117 to 119 atoms): 508 to 838 s each on 16 vCPUs (AMD EPYC, Intel Xeon).", "r²SCAN response to a field in VASP, with no result, 3 runs: 46 to 73 s each on 16 vCPUs (AMD EPYC, Intel Xeon)."]}